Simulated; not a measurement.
{"material": "amorphous Ta₀.₇Mg₀.₃O₂.₀₅ on GaN", "family": "amorphous insulators on GaN and silicon carbide", "design": {"channel": "GaN", "host": "Ta", "guest": "Mg", "share": 0.3, "nitrogen": 0}, "what": "one cell of amorphous Ta₀.₇Mg₀.₃O₂.₀₅", "formula": "Mg10Ta24O70", "method": "Quenched from the melt with the learned potential PET-MAD, which also gave the vibrations, and relaxed with its cell in r²SCAN (our DFT code). The gap with vibrations is from one snapshot, so its difference from the gap at rest is noisy. A gap is at Γ. It passes over one filled level for every 20 anions, and up to as many empty ones that are spread over fewer than ten atoms. The optical permittivity is from r²SCAN in VASP.", "check_against_measurements": {"summary": "Barriers for holes were compared with 18 photoemission values from three groups, mostly of simple oxides on GaN. A change of insulator within one group's values was 0.63 eV off, against 1.03 eV for predicting no change, but among the metal oxides alone it was hardly better than predicting no change. Barriers for electrons failed the same check (1.6 eV off, no better than no change), and oxynitrides, the interface's own dipole and the other properties are unchecked.", "properties": {"barrier for holes": {"bar": "missed, with an error in a change of 0.63 eV, where 0.5 was allowed and predicting no change gives 1.03", "least_change_taken_as_resolved": "0.65 eV"}}, "failed": {"barrier for electrons": "an error in a change of 1.63 eV, against a bar of 0.50 and 1.60 for predicting no change"}}, "known_limit": "Against 12 measured cases on GaN and SiC, ten of this method's conduction edges were within about 0.8 eV, as often high as low. MgO's was about 3 eV too low, and that of an oxide of Al and Ti 1.5 eV too high. So a change in the barrier for electrons between insulators was no better than predicting none.", "caveats": ["By our own rule, a cell is partly crystallised if its cations' strongest Bragg peak is over half a perfect crystal's. Glassy ones have 0.15 to 0.4 of it, and some lie between.", "The hybrid's gaps of these glasses can miss those of real films by about 2 eV either way. Silica's is 9.9 eV against a measured 8.9 (Afanas'ev and Stesmans, 2000), and MgO's barriers on GaN are 2.3 eV for holes and 0.1 for electrons, against a measured 1.2 and 2.8 (Supardan and colleagues, 2019)."], "quench_ps": 14.1, "partly_crystallised": false, "density_g_cm3": 6.399, "optical_permittivity_zz": 3.643, "gap_ev": {"r2scan": 4.303, "hse06": 5.396, "dielectric_dependent_pbe0": 6.399, "dielectric_dependent_pbe0_with_vibrations": 5.9}, "cations": {"Mg": {"anions_around": 4.6, "median_bond_angstrom": 2.014}, "Ta": {"anions_around": 5.375, "median_bond_angstrom": 1.944}}, "largest_force_left_ev_angstrom": 0.047, "structure_from_learned_potential": {"lattice_angstrom": [[11.389, 0.0, 0.0], [0.0, 11.389, 0.0], [0.0, 0.0, 11.389]], "sites_fractional": [["Mg", 0.1792, 0.3459, 0.6525], ["O", 0.6032, 0.5677, 0.8322], ["O", 0.5234, 0.3057, 0.2102], ["Mg", 0.4843, 0.2278, 0.0639], ["O", 0.1928, 0.1849, 0.5673], ["O", 0.7249, 0.5021, 0.6106], ["O", 0.7475, 0.9499, 0.0235], ["O", 0.0439, 0.7944, 0.1444], ["O", 0.3142, 0.9507, 0.5771], ["O", 0.5249, 0.6775, 0.6558], ["O", 0.8516, 0.6077, 0.2814], ["O", 0.8336, 0.4036, 0.0145], ["O", 0.4456, 0.7933, 0.4324], ["O", 0.663, 0.817, 0.8202], ["Ta", 0.9102, 0.1923, 0.2473], ["Mg", 0.0154, 0.2957, 0.8524], ["O", 0.1595, 0.2284, 0.9344], ["O", 0.8675, 0.6847, 0.5441], ["Mg", 0.7867, 0.8053, 0.9421], ["Ta", 0.1529, 0.5277, 0.1974], ["O", 0.0088, 0.3132, 0.6776], ["Mg", 0.9222, 0.0258, 0.0127], ["Ta", 0.0711, 0.5952, 0.7591], ["O", 0.5727, 0.3488, 0.7164], ["O", 0.1029, 0.5898, 0.3506], ["O", 0.1744, 0.3785, 0.2594], ["O", 0.7923, 0.6597, 0.0286], ["Ta", 0.0849, 0.8156, 0.9934], ["O", 0.8991, 0.1701, 0.9141], ["O", 0.0531, 0.9664, 0.5565], ["O", 0.9335, 0.4704, 0.4903], ["O", 0.3088, 0.1864, 0.3481], ["Ta", 0.1829, 0.0356, 0.6215], ["Ta", 0.5817, 0.5112, 0.6775], ["O", 0.695, 0.4718, 0.1843], ["Ta", 0.3637, 0.7662, 0.0915], ["O", 0.4571, 0.0103, 0.361], ["O", 0.5642, 0.8953, 0.5838], ["Ta", 0.41, 0.8134, 0.6047], ["Mg", 0.0292, 0.9091, 0.2751], ["O", 0.4344, 0.489, 0.5852], ["Mg", 0.6751, 0.9521, 0.7045], ["Ta", 0.8727, 0.3966, 0.6309], ["Ta", 0.6781, 0.0415, 0.137], ["Ta", 0.9459, 0.6218, 0.409], ["O", 0.9451, 0.8688, 0.9241], ["Ta", 0.2949, 0.4359, 0.898], ["O", 0.0072, 0.1961, 0.3727], ["O", 0.3569, 0.5873, 0.3714], ["Ta", 0.5843, 0.9244, 0.4145], ["Ta", 0.2285, 0.0838, 0.9421], ["Ta", 0.9474, 0.8285, 0.5801], ["Ta", 0.8313, 0.5375, 0.1193], ["O", 0.4945, 0.7628, 0.9877], ["O", 0.0011, 0.2594, 0.1355], ["O", 0.1317, 0.4429, 0.8332], ["O", 0.7759, 0.2721, 0.5743], ["O", 0.1831, 0.9884, 0.2945], ["O", 0.6878, 0.982, 0.2883], ["O", 0.6434, 0.7726, 0.3607], ["O", 0.6623, 0.0638, 0.495], ["O", 0.6074, 0.2327, 0.9251], ["O", 0.7576, 0.1834, 0.1044], ["O", 0.9262, 0.5353, 0.7381], ["O", 0.3625, 0.5756, 0.8636], ["O", 0.3862, 0.1035, 0.8749], ["O", 0.323, 0.3273, 0.7564], ["Ta", 0.6273, 0.1957, 0.5799], ["O", 0.6216, 0.1185, 0.7318], ["O", 0.9181, 0.031, 0.2], ["O", 0.3725, 0.892, 0.1868], ["O", 0.0471, 0.7513, 0.6893], ["O", 0.2287, 0.4395, 0.0536], ["O", 0.7733, 0.2804, 0.3116], ["O", 0.9864, 0.7987, 0.4084], ["O", 0.8287, 0.9111, 0.6439], ["O", 0.4144, 0.8311, 0.7711], ["O", 0.2516, 0.6547, 0.1444], ["O", 0.2898, 0.1363, 0.1049], ["O", 0.2579, 0.8406, 0.9808], ["O", 0.5912, 0.5196, 0.3814], ["O", 0.5221, 0.0684, 0.1148], ["Mg", 0.1587, 0.2669, 0.3956], ["Ta", 0.7707, 0.2729, 0.9345], ["O", 0.5584, 0.2931, 0.452], ["O", 0.4491, 0.1879, 0.6256], ["O", 0.1579, 0.5317, 0.6282], ["O", 0.006, 0.5282, 0.1294], ["Ta", 0.5308, 0.7236, 0.8324], ["O", 0.1035, 0.9983, 0.0124], ["Ta", 0.6318, 0.3684, 0.3061], ["Ta", 0.5163, 0.661, 0.3416], ["Ta", 0.4699, 0.2294, 0.7955], ["Mg", 0.3856, 0.2627, 0.4836], ["O", 0.4188, 0.33, 0.9434], ["O", 0.8069, 0.3446, 0.7932], ["O", 0.2513, 0.3814, 0.4909], ["O", 0.173, 0.0352, 0.785], ["Mg", 0.1706, 0.281, 0.1125], ["O", 0.2941, 0.6987, 0.5838], ["O", 0.4848, 0.6722, 0.1868], ["Ta", 0.3232, 0.0501, 0.2564], ["Ta", 0.2981, 0.5413, 0.5168], ["O", 0.0911, 0.6682, 0.9106]]}, "structure_after_r2scan": {"lattice_angstrom": [[11.173, 0.133, 0.049], [0.133, 11.455, 0.089], [0.049, 0.089, 11.572]], "sites_fractional": [["Mg", 0.1841, 0.3438, 0.6411], ["O", 0.6002, 0.5625, 0.8267], ["O", 0.5208, 0.3273, 0.2141], ["Mg", 0.4963, 0.2503, 0.069], ["O", 0.1977, 0.1856, 0.5535], ["O", 0.7231, 0.4994, 0.6103], ["O", 0.7312, 0.9512, 0.0327], ["O", 0.0485, 0.7894, 0.1424], ["O", 0.3035, 0.9482, 0.5846], ["O", 0.5232, 0.6773, 0.6529], ["O", 0.8583, 0.6117, 0.282], ["O", 0.8261, 0.4081, 0.0192], ["O", 0.45, 0.7954, 0.4366], ["O", 0.657, 0.8171, 0.8226], ["Ta", 0.91, 0.1879, 0.2471], ["Mg", 0.0128, 0.2936, 0.8434], ["O", 0.1555, 0.2372, 0.935], ["O", 0.8701, 0.6838, 0.5391], ["Mg", 0.776, 0.81, 0.9506], ["Ta", 0.1596, 0.5233, 0.1965], ["O", 0.0141, 0.3114, 0.6729], ["Mg", 0.9217, 0.0243, 0.0152], ["Ta", 0.0682, 0.5948, 0.7569], ["O", 0.5709, 0.3469, 0.7175], ["O", 0.1155, 0.5816, 0.3552], ["O", 0.1775, 0.3735, 0.2545], ["O", 0.7892, 0.6634, 0.034], ["Ta", 0.0834, 0.8109, 0.9915], ["O", 0.9023, 0.1704, 0.9214], ["O", 0.0438, 0.9714, 0.5568], ["O", 0.9372, 0.4689, 0.4894], ["O", 0.3121, 0.185, 0.337], ["Ta", 0.1729, 0.0427, 0.6199], ["Ta", 0.576, 0.508, 0.6755], ["O", 0.6961, 0.482, 0.1955], ["Ta", 0.3726, 0.76, 0.0978], ["O", 0.4572, 0.0067, 0.362], ["O", 0.5535, 0.9009, 0.59], ["Ta", 0.4026, 0.8094, 0.6049], ["Mg", 0.0363, 0.9044, 0.2708], ["O", 0.4267, 0.4912, 0.5866], ["Mg", 0.6686, 0.9501, 0.7058], ["Ta", 0.875, 0.3991, 0.6282], ["Ta", 0.672, 0.0474, 0.1459], ["Ta", 0.9529, 0.622, 0.4073], ["O", 0.9365, 0.8718, 0.9318], ["Ta", 0.2862, 0.4308, 0.8931], ["O", 0.0096, 0.1887, 0.369], ["O", 0.3717, 0.5916, 0.3735], ["Ta", 0.587, 0.9263, 0.4237], ["Ta", 0.226, 0.091, 0.9381], ["Ta", 0.9472, 0.8269, 0.5754], ["Ta", 0.8317, 0.5404, 0.1222], ["O", 0.4941, 0.7367, 0.985], ["O", 0.9982, 0.261, 0.1384], ["O", 0.1206, 0.4436, 0.8361], ["O", 0.7784, 0.273, 0.5798], ["O", 0.1908, 0.9841, 0.2836], ["O", 0.6898, 0.9896, 0.2948], ["O", 0.6571, 0.7779, 0.3766], ["O", 0.665, 0.0635, 0.5018], ["O", 0.6105, 0.2321, 0.9261], ["O", 0.7544, 0.185, 0.109], ["O", 0.9222, 0.5374, 0.7305], ["O", 0.3532, 0.5657, 0.8495], ["O", 0.3855, 0.0977, 0.8701], ["O", 0.3166, 0.3212, 0.7566], ["Ta", 0.6288, 0.1965, 0.5824], ["O", 0.6211, 0.1181, 0.7343], ["O", 0.9221, 0.0287, 0.1952], ["O", 0.3864, 0.897, 0.1727], ["O", 0.0466, 0.7516, 0.6864], ["O", 0.23, 0.4407, 0.0517], ["O", 0.7744, 0.282, 0.3131], ["O", 0.9955, 0.7959, 0.4065], ["O", 0.8205, 0.9028, 0.6382], ["O", 0.4009, 0.8192, 0.771], ["O", 0.2687, 0.6452, 0.1584], ["O", 0.2791, 0.1346, 0.0977], ["O", 0.2593, 0.8183, 0.9864], ["O", 0.6034, 0.5221, 0.3962], ["O", 0.5122, 0.0908, 0.1346], ["Mg", 0.1593, 0.2657, 0.3891], ["Ta", 0.7737, 0.2771, 0.9378], ["O", 0.5583, 0.2909, 0.453], ["O", 0.449, 0.1904, 0.626], ["O", 0.159, 0.5285, 0.63], ["O", 0.0097, 0.5286, 0.1308], ["Ta", 0.5276, 0.7189, 0.8284], ["O", 0.1085, 0.9912, 0.9999], ["Ta", 0.6321, 0.3747, 0.3132], ["Ta", 0.5308, 0.6662, 0.3508], ["Ta", 0.4698, 0.2254, 0.7958], ["Mg", 0.3834, 0.252, 0.4774], ["O", 0.4153, 0.3236, 0.9391], ["O", 0.8171, 0.345, 0.7977], ["O", 0.2529, 0.3823, 0.481], ["O", 0.1634, 0.0577, 0.7799], ["Mg", 0.1682, 0.2823, 0.1086], ["O", 0.2859, 0.7004, 0.572], ["O", 0.5056, 0.6843, 0.1979], ["Ta", 0.3306, 0.0509, 0.2464], ["Ta", 0.2927, 0.5427, 0.5073], ["O", 0.0813, 0.6682, 0.9062]]}, "run_times": ["r²SCAN and HSE06 on the channel's crystal in our DFT code (4 atoms): 11 s on 16 vCPUs (Intel Xeon).", "melt, quench and vibrations of the glass with PET-MAD, 6 runs (104 atoms): 2,149 to 2,491 s each on 4 vCPUs (AMD EPYC).", "r²SCAN relaxation of the glass in our DFT code, 6 runs (104 atoms): 191 to 600 s each on 16 vCPUs (AMD EPYC, Intel Xeon).", "levels of the glass in our DFT code, once with HSE06 and twice with dielectric-dependent PBE0, 6 runs (104 atoms): 211 to 455 s each on 16 vCPUs (AMD EPYC, Intel Xeon).", "melt and quench of the insulator on the channel with PET-MAD, 10 runs (290 atoms): 574 to 5,122 s each on 16 vCPUs (AMD EPYC, Intel Xeon).", "r²SCAN relaxation of the stack in our DFT code, 10 runs (380 atoms): 436 to 2,173 s each on 16 vCPUs (AMD EPYC, Intel Xeon)."]}